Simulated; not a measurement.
{"formula": "Ti2PtCu", "space_group": "P2_1/m", "property": "electric field gradients and quadrupole couplings", "method": {"name": "r²SCAN", "program": "dft", "known_error": "These runs use the DFT code's usual PAW data, as the ground state did."}, "notes": ["The gradients are for atoms at rest. Vzz is the tensor's principal value of largest size. A coupling is the size of eQVzz/h, for the isotope's tabulated quadrupole moment Q (Stone, IAEA, INDC(NDS)-0833, 2021). A site's number counts its element's sites in the structure's order.", "Spin–orbit coupling is left out, which can move the gradients at and beside Pt. In our tests it moved some heavy elements' by next to nothing, and Bi's in Bi₂Se₃ by over half.", "We haven't compared a gradient at Pt with measurement, so the known error doesn't cover it.", "The gradients are those of the magnetic state, whose order, uneven filling of the orbitals or slight distortion can give a site a gradient or an asymmetry that the structure's symmetry forbids. Where it makes a site's atoms differ, the largest is given. An NQR line leaves out the hyperfine field of that order, which would split it.", "The remaining notes are on the crystal's structure and ground state.", "r²SCAN can give a metal moments that are too large, or that the real one lacks, and can choose the wrong order."], "caution": "Some of these results are doubtful; see the notes after them.", "values": {"sites": {"Ti1": {"Vzz_1e21_V_per_m2": -1.54, "asymmetry": 0.68, "isotope": "49Ti", "quadrupole_coupling_size_MHz": 9.17, "highest_NQR_line_MHz": 1.87}, "Ti2": {"Vzz_1e21_V_per_m2": 0.7, "asymmetry": 0.59, "isotope": "49Ti", "quadrupole_coupling_size_MHz": 4.18, "highest_NQR_line_MHz": 0.864}, "Pt": {"Vzz_1e21_V_per_m2": 13.0, "asymmetry": 0.09, "Vzz_axis": "towards a neighbouring Cu"}, "Cu": {"Vzz_1e21_V_per_m2": 0.31, "asymmetry": 0.05, "isotope": "63Cu", "quadrupole_coupling_size_MHz": 1.64, "highest_NQR_line_MHz": 0.82}}}, "structure": {"cell": {"a": 4.841, "b": 4.485, "c": 5.466, "beta": 92.89}, "sites": [["Ti", "2e", 0.187, 0.25, 0.4814], ["Ti", "2e", 0.2015, 0.25, 0.9771], ["Pt", "2e", 0.679, 0.25, 0.7564], ["Cu", "2e", 0.6665, 0.25, 0.2554]], "relaxed_in": "r²SCAN", "starting_structure": "a calculated one from the Alexandria database"}, "ground_state": {"method": "r²SCAN", "program": "dft", "energy_above_hull_meV_per_atom": 37, "magnetic_order": "antiferromagnetic"}, "notes_on_the_results": {"notes": ["By Löwdin's projections in the DFT code, Pt's d orbitals hold 8.92 electrons, and dxy + dx²−y² − (dxz + dyz)/2 − dz² is −0.04, with z along the axis of Vzz. These counts move charge from anions to cations, so they compare only between sites with like neighbours, and to about 0.03 electron. A positive imbalance makes Vzz more positive, but uneven p orbitals, which aren't counted, often outweigh it.", "The gradient at Pt is what is left of large parts that cancel.", "At Ti1, Ti2 and Cu, a coarser mesh of k-points may change the gradient by up to a quarter, or by 0.04 × 10²¹ V/m² where it is small."]}, "run_times": {"this_property": ["r²SCAN single point with electric field gradients (16 atoms, 770 k-points, spin-polarised): 81 s on 16 vCPUs (Intel Xeon).", "r²SCAN single point with electric field gradients on a coarser k-mesh as a check (16 atoms, 384 k-points, spin-polarised): 68 s on 16 vCPUs (Intel Xeon).", "r²SCAN single point (16 atoms, 384 k-points, spin-polarised): 69 s on 16 vCPUs (AMD EPYC).", "Together these used 58 vCPU-minutes."]}}